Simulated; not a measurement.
{"formula": "HgCd2Te3", "space_group": "Cmc2_1", "property": "infrared spectrum", "method": {"name": "r²SCAN+rVV10, from the harmonic vibrations at Γ and the Born charges, with the response to a field in r²SCAN", "program": "dft", "known_error": "In our tests of r²SCAN on 200 measured infrared and Raman lines of 41 crystals, half of the frequencies were within 1.6% and nine in ten within 7%, soft ones worst, but no intensity was compared with a measurement."}, "notes": ["By symmetry, the optical modes are 8A2, seen in Raman spectra alone; and 9A1 + 7B1 + 9B2, seen in both Raman and infrared spectra.", "Only a few kinds of bond are examined in naming a mode's motion, so it may also stretch others.", "The lines are at their harmonic, transverse frequencies. Stability away from Γ wasn't calculated. Intensities are areas, averaged over directions and for a mole of the formula as it's written. A relative one has the largest as 100, and is null where symmetry forbids the line. Brackets give the direction of the field that is absorbed. Only the main shares of the kinetic energy are given.", "The remaining notes are on the crystal's structure and ground state.", "The ground state's two gaps alone don't show whether spin–orbit coupling has inverted the bands.", "Without spin–orbit coupling, a narrow gap in r²SCAN+rVV10 of a compound of Sb, Te, Hg or Tl can be too wide as well as too narrow.", "With spin–orbit coupling a gap in r²SCAN+rVV10 is usually too narrow, unless the bands are inverted, so it needn't be nearer the real one than the gap without."], "caution": "Some of these results are doubtful; see the notes after them.", "values": {"infrared_active_lines": 25, "strongest_line_cm-1": 125, "its_intensity_km_per_mol": 162, "total_intensity_km_per_mol": 744, "highest_polar_longitudinal_frequency_cm-1": 161, "lines": [{"frequency_cm-1": 20, "symmetry": "A1 (∥ c)", "relative_intensity": 0, "raman_active": true, "kinetic_energy": "Hg 52%, Te 32%, Cd 16%"}, {"frequency_cm-1": 21, "symmetry": "A2", "relative_intensity": null, "raman_active": true, "kinetic_energy": "Hg 42%, Te 36%, Cd 23%"}, {"frequency_cm-1": 32, "symmetry": "B2 (∥ b)", "relative_intensity": 0, "raman_active": true, "kinetic_energy": "Hg 61%, Te 24%, Cd 15%"}, {"frequency_cm-1": 32, "symmetry": "A1 (∥ c)", "relative_intensity": 2, "raman_active": true, "kinetic_energy": "Hg 40%, Cd 31%, Te 30%"}, {"frequency_cm-1": 34, "symmetry": "B1 (∥ a)", "relative_intensity": 2, "raman_active": true, "kinetic_energy": "Hg 40%, Cd 35%, Te 25%"}, {"frequency_cm-1": 38, "symmetry": "A1 (∥ c)", "relative_intensity": 0, "raman_active": true, "kinetic_energy": "Cd 50%, Te 31%, Hg 19%"}, {"frequency_cm-1": 40, "symmetry": "A2", "relative_intensity": null, "raman_active": true, "kinetic_energy": "Cd 43%, Te 35%, Hg 22%"}, {"frequency_cm-1": 40, "symmetry": "B2 (∥ b)", "relative_intensity": 1, "raman_active": true, "kinetic_energy": "Cd 38%, Te 33%, Hg 29%"}, {"frequency_cm-1": 44, "symmetry": "B1 (∥ a)", "relative_intensity": 0, "raman_active": true, "kinetic_energy": "Cd 63%, Te 37%"}, {"frequency_cm-1": 44, "symmetry": "A2", "relative_intensity": null, "raman_active": true, "kinetic_energy": "Cd 61%, Te 38%"}, {"frequency_cm-1": 91, "symmetry": "B2 (∥ b)", "relative_intensity": 2, "raman_active": true, "kinetic_energy": "Hg 43%, Cd 34%, Te 23%"}, {"frequency_cm-1": 94, "symmetry": "A1 (∥ c)", "relative_intensity": 2, "raman_active": true, "kinetic_energy": "Cd 43%, Hg 30%, Te 27%"}, {"frequency_cm-1": 97, "symmetry": "B1 (∥ a)", "relative_intensity": 4, "raman_active": true, "kinetic_energy": "Cd 50%, Te 30%, Hg 20%"}, {"frequency_cm-1": 97, "symmetry": "A2", "relative_intensity": null, "raman_active": true, "kinetic_energy": "Cd 49%, Te 31%, Hg 21%"}, {"frequency_cm-1": 102, "symmetry": "B2 (∥ b)", "relative_intensity": 2, "raman_active": true, "kinetic_energy": "Cd 54%, Te 34%"}, {"frequency_cm-1": 122, "symmetry": "B2 (∥ b)", "relative_intensity": 35, "raman_active": true, "kinetic_energy": "Te 83%", "motion": "stretches Hg–Te"}, {"frequency_cm-1": 122, "symmetry": "A2", "relative_intensity": null, "raman_active": true, "kinetic_energy": "Te 85%", "motion": "stretches Hg–Te and Cd–Te"}, {"frequency_cm-1": 123, "symmetry": "B1 (∥ a)", "relative_intensity": 37, "raman_active": true, "kinetic_energy": "Te 82%", "motion": "stretches Hg–Te and Cd–Te"}, {"frequency_cm-1": 123, "symmetry": "A1 (∥ c)", "relative_intensity": 6, "raman_active": true, "kinetic_energy": "Te 85%", "motion": "stretches Hg–Te"}, {"frequency_cm-1": 125, "symmetry": "A1 (∥ c)", "relative_intensity": 100, "raman_active": true, "kinetic_energy": "Te 65%, Hg 19%, Cd 15%", "motion": "stretches Hg–Te"}, {"frequency_cm-1": 133, "symmetry": "B2 (∥ b)", "relative_intensity": 60, "raman_active": true, "kinetic_energy": "Te 62%, Cd 31%", "motion": "stretches Cd–Te and Hg–Te"}, {"frequency_cm-1": 136, "symmetry": "B1 (∥ a)", "relative_intensity": 90, "raman_active": true, "kinetic_energy": "Cd 50%, Te 49%", "motion": "stretches Cd–Te"}, {"frequency_cm-1": 136, "symmetry": "A2", "relative_intensity": null, "raman_active": true, "kinetic_energy": "Te 53%, Cd 45%", "motion": "stretches Cd–Te"}, {"frequency_cm-1": 137, "symmetry": "A1 (∥ c)", "relative_intensity": 9, "raman_active": true, "kinetic_energy": "Te 53%, Cd 45%", "motion": "stretches Cd–Te"}, {"frequency_cm-1": 139, "symmetry": "B2 (∥ b)", "relative_intensity": 25, "raman_active": true, "kinetic_energy": "Te 73%, Cd 20%", "motion": "stretches Hg–Te and Cd–Te"}, {"frequency_cm-1": 147, "symmetry": "A1 (∥ c)", "relative_intensity": 45, "raman_active": true, "kinetic_energy": "Te 60%, Cd 38%", "motion": "stretches Cd–Te"}, {"frequency_cm-1": 147, "symmetry": "B2 (∥ b)", "relative_intensity": 3, "raman_active": true, "kinetic_energy": "Te 62%, Cd 38%", "motion": "stretches Cd–Te"}, {"frequency_cm-1": 149, "symmetry": "A2", "relative_intensity": null, "raman_active": true, "kinetic_energy": "Te 61%, Cd 38%", "motion": "stretches Cd–Te"}, {"frequency_cm-1": 150, "symmetry": "B2 (∥ b)", "relative_intensity": 19, "raman_active": true, "kinetic_energy": "Te 59%, Cd 40%", "motion": "stretches Cd–Te"}, {"frequency_cm-1": 150, "symmetry": "B1 (∥ a)", "relative_intensity": 3, "raman_active": true, "kinetic_energy": "Te 62%, Cd 37%", "motion": "stretches Cd–Te"}, {"frequency_cm-1": 151, "symmetry": "A2", "relative_intensity": null, "raman_active": true, "kinetic_energy": "Te 61%, Cd 39%", "motion": "stretches Cd–Te"}, {"frequency_cm-1": 154, "symmetry": "A1 (∥ c)", "relative_intensity": 0, "raman_active": true, "kinetic_energy": "Te 68%, Cd 30%", "motion": "stretches Cd–Te"}, {"frequency_cm-1": 154, "symmetry": "B1 (∥ a)", "relative_intensity": 12, "raman_active": true, "kinetic_energy": "Te 68%, Cd 31%", "motion": "stretches Cd–Te"}]}, "structure": {"cell": {"a": 13.802, "b": 7.971, "c": 7.563}, "sites": [["Hg", "4a", 0, 0.1668, 0], ["Cd", "8b", 0.1669, 0.3333, 0.4988], ["Te", "4a", 0, 0.167, 0.374], ["Te", "8b", 0.1669, 0.3338, 0.8723]], "relaxed_in": "r²SCAN+rVV10", "starting_structure": "a calculated one from the Open Quantum Materials Database"}, "ground_state": {"method": "r²SCAN+rVV10", "program": "dft", "energy_above_hull_meV_per_atom": 8, "magnetic_order": "none"}, "notes_on_the_results": {"notes": ["The second strongest line, at 136 cm⁻¹, is 90% as strong as the strongest, so a small error could make them change places.", "The Born charges, as means over directions and each element's atoms, are 2.67 for Hg, 2.21 for Cd and −2.36 for Te.", "The lowest vibration at Γ, at 20 cm⁻¹, is too near zero to tell whether the crystal would distort.", "Spin–orbit coupling may invert the bands, and these values, which leave it out, could then be far off."]}, "run_times": {"this_property": ["r²SCAN+rVV10 finite-difference Γ-point phonons with their ground state (12 atoms, 90 k-points): 3.3 min on 16 vCPUs (AMD EPYC).", "r²SCAN DFPT permittivity and Born charges with their ground state (12 atoms, 90 k-points, further k-points of its own for the field's response): 2.2 min on 16 vCPUs (AMD EPYC).", "Together these used 87 vCPU-minutes."]}}